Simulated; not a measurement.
{"formula": "TiGa3", "space_group": "I4/mmm", "property": "Bader charges", "method": {"name": "r²SCAN, with Bader's analysis of the density", "program": "our DFT code", "known_error": "In our tests on over 100 crystals, our DFT code's and VASP's mean charges of an element differed by 0.01 e in the median, and by about 0.3 e at most, in perchlorates, where our DFT code's match a calculation with all the electrons."}, "notes": ["Sites are numbered by element in the order of the structure's list, and are given only where an element's atoms differ by 0.05 e or more.", "A Bader charge is not an oxidation state: in a salt it's usually smaller, and in an alloy it also counts how the atoms share the space.", "Our own script averages the atoms' charges, and gives any maximum of the density on a bond between two like atoms of a non-metal or metalloid to those atoms.", "Electrons between the atoms, as in an electride, count as an atom's unless the density has a maximum there."], "structure": {"cell": {"a": 3.761, "c": 8.733}, "sites": [["Ti", "2a", 0, 0, 0], ["Ga", "2b", 0, 0, 0.5], ["Ga", "4d", 0, 0.5, 0.25]], "relaxed_in": "r²SCAN", "starting_structure": "a measured one from the Crystallography Open Database"}, "values": {"mean_charges_e": {"Ti": 1.19, "Ga": -0.4}, "charges_of_unlike_sites_e": {"Ga1": -0.47, "Ga2": -0.36}, "mean_basin_volumes_Å3": {"Ti": 11.1, "Ga": 16.9}}, "ground_state": {"method": "r²SCAN", "program": "our DFT code", "energy_above_hull_meV_per_atom": 0, "magnetic_order": "none"}, "run_times": {"this_property": ["Our DFT code, r²SCAN single point with Bader charges (4 atoms, 3,888 k-points): 16 s on 4 vCPUs (AMD EPYC)."]}}